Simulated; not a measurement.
{"material": "amorphous B₀.₈Ca₀.₂O₁.₄ on 4H-SiC", "family": "amorphous insulators on GaN and silicon carbide", "design": {"channel": "4H-SiC", "host": "B", "guest": "Ca", "share": 0.2, "nitrogen": 0}, "what": "one cell of amorphous B₀.₈Ca₀.₂O₁.₄", "formula": "Ca11B44O77", "method": "Quenched from the melt with the learned potential PET-MAD, which also gave the vibrations, and relaxed with its cell in r²SCAN (our DFT code). The gap with vibrations is from one snapshot, so its difference from the gap at rest is noisy. A gap is at Γ. It passes over one filled level for every 20 anions, and up to as many empty ones that are spread over fewer than ten atoms. The optical permittivity is from r²SCAN in VASP.", "check_against_measurements": {"summary": "Barriers for holes were compared with 18 photoemission values from three groups, mostly of simple oxides on GaN. A change of insulator within one group's values was 0.63 eV off, against 1.03 eV for predicting no change, but among the metal oxides alone it was hardly better than predicting no change. Barriers for electrons failed the same check (1.6 eV off, no better than no change), and oxynitrides, the interface's own dipole and the other properties are unchecked.", "properties": {"barrier for holes": {"bar": "missed, with an error in a change of 0.63 eV, where 0.5 was allowed and predicting no change gives 1.03", "least_change_taken_as_resolved": "0.65 eV"}}, "failed": {"barrier for electrons": "an error in a change of 1.63 eV, against a bar of 0.50 and 1.60 for predicting no change"}}, "known_limit": "Against 12 measured cases on GaN and SiC, ten of this method's conduction edges were within about 0.8 eV, as often high as low. MgO's was about 3 eV too low, and that of an oxide of Al and Ti 1.5 eV too high. So a change in the barrier for electrons between insulators was no better than predicting none.", "caveats": ["By our own rule, a cell is partly crystallised if its cations' strongest Bragg peak is over half a perfect crystal's. Glassy ones have 0.15 to 0.4 of it, and some lie between.", "The hybrid's gaps of these glasses can miss those of real films by about 2 eV either way. Silica's is 9.9 eV against a measured 8.9 (Afanas'ev and Stesmans, 2000), and MgO's barriers on GaN are 2.3 eV for holes and 0.1 for electrons, against a measured 1.2 and 2.8 (Supardan and colleagues, 2019)."], "quench_ps": 14.1, "partly_crystallised": false, "density_g_cm3": 1.868, "optical_permittivity_zz": 2.131, "gap_ev": {"r2scan": 5.019, "hse06": 5.997, "dielectric_dependent_pbe0": 8.823, "dielectric_dependent_pbe0_with_vibrations": 8.129}, "cations": {"B": {"anions_around": 3.0, "median_bond_angstrom": 1.372}, "Ca": {"anions_around": 5.909, "median_bond_angstrom": 2.362}}, "largest_force_left_ev_angstrom": 0.282, "structure_from_learned_potential": {"lattice_angstrom": [[12.645, 0.0, 0.0], [0.0, 12.645, 0.0], [0.0, 0.0, 12.645]], "sites_fractional": [["Ca", 0.9512, 0.8941, 0.1757], ["O", 0.8369, 0.757, 0.4104], ["B", 0.5007, 0.249, 0.9778], ["B", 0.7361, 0.8959, 0.1218], ["O", 0.6871, 0.2904, 0.5454], ["O", 0.4657, 0.9069, 0.3574], ["B", 0.5047, 0.9979, 0.7423], ["O", 0.226, 0.0494, 0.6548], ["O", 0.2655, 0.4874, 0.1578], ["O", 0.865, 0.7359, 0.7348], ["B", 0.826, 0.4999, 0.9929], ["Ca", 0.1784, 0.4904, 0.307], ["B", 0.4963, 0.8085, 0.833], ["O", 0.8576, 0.147, 0.6181], ["O", 0.3615, 0.589, 0.2779], ["O", 0.6734, 0.7408, 0.7844], ["B", 0.3945, 0.843, 0.4014], ["B", 0.4287, 0.155, 0.8258], ["O", 0.8744, 0.2651, 0.854], ["O", 0.888, 0.438, 0.9288], ["Ca", 0.1693, 0.7938, 0.4199], ["B", 0.8156, 0.8206, 0.4865], ["B", 0.0711, 0.1511, 0.2766], ["O", 0.7924, 0.593, 0.955], ["Ca", 0.6145, 0.597, 0.8827], ["B", 0.7365, 0.3886, 0.1369], ["B", 0.7037, 0.2178, 0.4674], ["O", 0.7818, 0.9577, 0.1928], ["O", 0.9384, 0.4364, 0.6788], ["O", 0.5882, 0.4044, 0.4117], ["B", 0.9927, 0.3329, 0.4419], ["B", 0.124, 0.6492, 0.6711], ["O", 0.8507, 0.5708, 0.3594], ["O", 0.3747, 0.7595, 0.6597], ["B", 0.549, 0.9724, 0.3785], ["O", 0.7078, 0.6327, 0.4718], ["O", 0.4736, 0.3113, 0.0619], ["O", 0.9321, 0.7048, 0.1729], ["O", 0.4028, 0.9906, 0.6832], ["B", 0.7138, 0.5411, 0.5269], ["O", 0.588, 0.0276, 0.2946], ["O", 0.4282, 0.2329, 0.8999], ["O", 0.4764, 0.7164, 0.8646], ["O", 0.5515, 0.3937, 0.7016], ["O", 0.0056, 0.0597, 0.2472], ["Ca", 0.782, 0.0007, 0.6996], ["B", 0.0954, 0.0038, 0.2918], ["B", 0.4777, 0.379, 0.6213], ["O", 0.5006, 0.9532, 0.1401], ["O", 0.9646, 0.2434, 0.4955], ["B", 0.8524, 0.9269, 0.9632], ["B", 0.5446, 0.3546, 0.1309], ["B", 0.7687, 0.7438, 0.758], ["O", 0.7099, 0.4732, 0.7667], ["B", 0.0232, 0.4888, 0.6369], ["B", 0.0655, 0.6173, 0.493], ["B", 0.6086, 0.6267, 0.3034], ["O", 0.598, 0.2012, 0.9709], ["O", 0.5122, 0.0921, 0.803], ["Ca", 0.8883, 0.5608, 0.7893], ["O", 0.3489, 0.8558, 0.5004], ["Ca", 0.7488, 0.6755, 0.111], ["O", 0.3871, 0.4387, 0.6307], ["O", 0.524, 0.3592, 0.2369], ["O", 0.4151, 0.5895, 0.0954], ["B", 0.5544, 0.0323, 0.1894], ["B", 0.3254, 0.0599, 0.7046], ["O", 0.952, 0.2874, 0.024], ["O", 0.1566, 0.0907, 0.3205], ["O", 0.5117, 0.9053, 0.8133], ["B", 0.3039, 0.6778, 0.6535], ["B", 0.5831, 0.31, 0.4753], ["O", 0.1248, 0.9297, 0.5331], ["B", 0.3201, 0.4931, 0.5685], ["B", 0.4931, 0.6646, 0.0874], ["O", 0.9232, 0.3986, 0.3883], ["O", 0.3329, 0.1407, 0.7731], ["O", 0.6378, 0.5236, 0.6005], ["O", 0.3512, 0.7595, 0.3471], ["O", 0.0988, 0.3649, 0.4429], ["O", 0.5932, 0.9949, 0.6621], ["O", 0.6012, 0.5243, 0.2731], ["Ca", 0.8162, 0.3201, 0.6937], ["O", 0.0007, 0.5408, 0.5308], ["B", 0.3448, 0.5518, 0.1693], ["O", 0.7056, 0.677, 0.2931], ["B", 0.1768, 0.9876, 0.5913], ["B", 0.414, 0.6744, 0.3134], ["O", 0.752, 0.1369, 0.0607], ["Ca", 0.7467, 0.14, 0.2497], ["Ca", 0.8975, 0.1253, 0.9647], ["O", 0.798, 0.1689, 0.4402], ["O", 0.6135, 0.2151, 0.4085], ["B", 0.6497, 0.1521, 0.0513], ["O", 0.2181, 0.6784, 0.7184], ["O", 0.4685, 0.7689, 0.1205], ["B", 0.9071, 0.326, 0.9354], ["B", 0.8625, 0.4848, 0.4239], ["O", 0.7717, 0.3197, 0.2074], ["B", 0.4144, 0.8237, 0.5845], ["B", 0.9792, 0.6185, 0.1929], ["B", 0.5371, 0.8504, 0.1338], ["O", 0.5889, 0.6392, 0.0511], ["O", 0.7954, 0.4706, 0.5092], ["O", 0.9446, 0.9543, 0.011], ["O", 0.5193, 0.8452, 0.5785], ["B", 0.5688, 0.9418, 0.5712], ["O", 0.5948, 0.9848, 0.4749], ["O", 0.5204, 0.6857, 0.3295], ["B", 0.7761, 0.6538, 0.3835], ["O", 0.8208, 0.9698, 0.8704], ["O", 0.6443, 0.8349, 0.1424], ["O", 0.2561, 0.4444, 0.4924], ["O", 0.6386, 0.3911, 0.0897], ["O", 0.8064, 0.4701, 0.0985], ["B", 0.5703, 0.426, 0.3097], ["O", 0.11, 0.6885, 0.5687], ["O", 0.0263, 0.5311, 0.2], ["O", 0.0992, 0.632, 0.3934], ["B", 0.6365, 0.4622, 0.6907], ["O", 0.0554, 0.5806, 0.7139], ["O", 0.1031, 0.8999, 0.2921], ["B", 0.1566, 0.4076, 0.5252], ["O", 0.5865, 0.1227, 0.1415], ["Ca", 0.9481, 0.3646, 0.1843], ["O", 0.7813, 0.8609, 0.0264], ["O", 0.05, 0.2502, 0.2662], ["B", 0.8762, 0.1833, 0.5212], ["O", 0.3175, 0.6019, 0.5764], ["O", 0.4915, 0.3105, 0.5402], ["O", 0.7985, 0.8871, 0.5567], ["O", 0.1225, 0.4269, 0.6229]]}, "structure_after_r2scan": {"lattice_angstrom": [[11.749, 0.661, 0.399], [0.661, 13.107, 0.037], [0.399, 0.037, 12.453]], "sites_fractional": [["Ca", 0.9816, 0.8541, 0.1325], ["O", 0.7587, 0.7303, 0.3403], ["B", 0.4855, 0.2403, 0.9998], ["B", 0.7555, 0.8896, 0.1009], ["O", 0.7227, 0.2833, 0.5321], ["O", 0.443, 0.9249, 0.3696], ["B", 0.4984, 0.0186, 0.7483], ["O", 0.1867, 0.0501, 0.7067], ["O", 0.2764, 0.5225, 0.1511], ["O", 0.7882, 0.8552, 0.6621], ["B", 0.8306, 0.4846, 0.006], ["Ca", 0.1927, 0.511, 0.3114], ["B", 0.5147, 0.8451, 0.8425], ["O", 0.8921, 0.1371, 0.6232], ["O", 0.2847, 0.6724, 0.2516], ["O", 0.765, 0.6943, 0.7682], ["B", 0.3758, 0.8616, 0.4238], ["B", 0.4039, 0.1635, 0.8472], ["O", 0.9124, 0.2649, 0.8502], ["O", 0.9065, 0.427, 0.9371], ["Ca", 0.0957, 0.8244, 0.4251], ["B", 0.8297, 0.7865, 0.377], ["B", 0.0506, 0.1472, 0.308], ["O", 0.7952, 0.5805, 0.9749], ["Ca", 0.6272, 0.6127, 0.8822], ["B", 0.7333, 0.3687, 0.1502], ["B", 0.7474, 0.2077, 0.4573], ["O", 0.8031, 0.9356, 0.1782], ["O", 0.9522, 0.4442, 0.6782], ["O", 0.5925, 0.3924, 0.4159], ["B", 0.0201, 0.3146, 0.4214], ["B", 0.1209, 0.6567, 0.6601], ["O", 0.8281, 0.5509, 0.3512], ["O", 0.4158, 0.7078, 0.6481], ["B", 0.5451, 0.9615, 0.3875], ["O", 0.6744, 0.6241, 0.4763], ["O", 0.4552, 0.2999, 0.0887], ["O", 0.9361, 0.6841, 0.1583], ["O", 0.3862, 0.9999, 0.7124], ["B", 0.6977, 0.5421, 0.5419], ["O", 0.5944, 0.016, 0.307], ["O", 0.4029, 0.2314, 0.9292], ["O", 0.5026, 0.7537, 0.8583], ["O", 0.5744, 0.3743, 0.7029], ["O", 0.999, 0.091, 0.2292], ["Ca", 0.7807, 0.0237, 0.703], ["B", 0.0682, 0.0082, 0.279], ["B", 0.4969, 0.3653, 0.625], ["O", 0.5145, 0.9752, 0.1406], ["O", 0.9873, 0.2533, 0.5132], ["B", 0.8796, 0.9382, 0.9437], ["B", 0.5231, 0.3419, 0.157], ["B", 0.7756, 0.775, 0.7141], ["O", 0.7088, 0.4668, 0.7877], ["B", 0.0422, 0.4875, 0.6289], ["B", 0.0556, 0.6283, 0.4876], ["B", 0.5294, 0.6064, 0.3153], ["O", 0.5923, 0.188, 0.983], ["O", 0.5002, 0.116, 0.7966], ["Ca", 0.895, 0.5517, 0.8016], ["O", 0.3709, 0.8452, 0.5311], ["Ca", 0.733, 0.659, 0.1356], ["O", 0.404, 0.4388, 0.6278], ["O", 0.4894, 0.3524, 0.2632], ["O", 0.3725, 0.6624, 0.0737], ["B", 0.5679, 0.0379, 0.2025], ["B", 0.2945, 0.0642, 0.7452], ["O", 0.9814, 0.2743, 0.0255], ["O", 0.1137, 0.0672, 0.3577], ["O", 0.5312, 0.9392, 0.834], ["B", 0.3175, 0.663, 0.6352], ["B", 0.6085, 0.2966, 0.4747], ["O", 0.1181, 0.9376, 0.5672], ["B", 0.3367, 0.4853, 0.554], ["B", 0.4719, 0.7081, 0.0751], ["O", 0.9343, 0.3944, 0.387], ["O", 0.2969, 0.1415, 0.816], ["O", 0.6255, 0.5309, 0.6294], ["O", 0.3006, 0.8117, 0.3656], ["O", 0.1305, 0.3558, 0.4288], ["O", 0.5849, 0.0043, 0.6575], ["O", 0.4759, 0.5207, 0.3287], ["Ca", 0.8541, 0.3161, 0.6853], ["O", 0.0205, 0.539, 0.5233], ["B", 0.3138, 0.6117, 0.1525], ["O", 0.6447, 0.6024, 0.2908], ["B", 0.1535, 0.9921, 0.6343], ["B", 0.3503, 0.7258, 0.3087], ["O", 0.7742, 0.1329, 0.055], ["Ca", 0.7824, 0.1219, 0.2447], ["Ca", 0.9398, 0.1217, 0.953], ["O", 0.852, 0.1509, 0.4371], ["O", 0.6512, 0.2041, 0.4029], ["B", 0.6621, 0.1485, 0.0599], ["O", 0.2195, 0.6925, 0.6955], ["O", 0.46, 0.8128, 0.1029], ["B", 0.9358, 0.3173, 0.9373], ["B", 0.8559, 0.4728, 0.4227], ["O", 0.7834, 0.2987, 0.2128], ["B", 0.4447, 0.7949, 0.6008], ["B", 0.9869, 0.5984, 0.1846], ["B", 0.5431, 0.8724, 0.1224], ["O", 0.5735, 0.6545, 0.0535], ["O", 0.7926, 0.472, 0.5203], ["O", 0.9815, 0.9463, 0.9864], ["O", 0.5421, 0.8353, 0.6231], ["B", 0.5749, 0.928, 0.586], ["O", 0.6002, 0.9464, 0.4796], ["O", 0.4654, 0.701, 0.3204], ["B", 0.7273, 0.6216, 0.371], ["O", 0.8459, 0.9953, 0.8594], ["O", 0.6573, 0.8346, 0.1223], ["O", 0.2886, 0.4347, 0.4724], ["O", 0.624, 0.3764, 0.1163], ["O", 0.7987, 0.4499, 0.1091], ["B", 0.5233, 0.4185, 0.3368], ["O", 0.0827, 0.7009, 0.5655], ["O", 0.0365, 0.5103, 0.1985], ["O", 0.0772, 0.6542, 0.3848], ["B", 0.6379, 0.4565, 0.7097], ["O", 0.0696, 0.58, 0.7075], ["O", 0.0817, 0.9103, 0.2609], ["B", 0.1841, 0.3972, 0.5088], ["O", 0.6059, 0.1257, 0.1629], ["Ca", 0.9603, 0.3538, 0.1876], ["O", 0.8036, 0.8714, 0.9975], ["O", 0.0386, 0.2476, 0.3194], ["B", 0.9175, 0.1757, 0.5267], ["O", 0.3142, 0.5899, 0.5562], ["O", 0.513, 0.2898, 0.5497], ["O", 0.8991, 0.8423, 0.4085], ["O", 0.1482, 0.4187, 0.6117]]}, "run_times": ["r²SCAN and HSE06 on the channel's crystal in our DFT code (8 atoms): 8 s on 16 vCPUs (Intel Xeon).", "melt, quench and vibrations of the glass with PET-MAD, 6 runs (132 atoms): 2,603 to 2,771 s each on 4 vCPUs (AMD EPYC).", "r²SCAN relaxation of the glass in our DFT code, 6 runs (132 atoms): 469 to 1,040 s each on 16 vCPUs (Intel Xeon).", "levels of the glass in our DFT code, once with HSE06 and twice with dielectric-dependent PBE0, 6 runs (132 atoms): 248 to 482 s each on 16 vCPUs (AMD EPYC, Intel Xeon).", "melt and quench of the insulator on the channel with PET-MAD, 10 runs (300 atoms): 703 to 1,943 s each on 16 vCPUs (AMD EPYC, Intel Xeon).", "r²SCAN relaxation of the stack in our DFT code, 10 runs (396 atoms): 259 to 639 s each on 16 vCPUs (AMD EPYC, Intel Xeon)."]}